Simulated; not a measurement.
{"formula": "Bi(NO3)(SeO3)", "space_group": "C2/c", "property": "spin–orbit splittings at the band edges", "method": {"name": "r²SCAN with spin–orbit coupling", "program": "dft", "known_error": "In our tests on 11 semiconductors with no atom heavier than tellurium, r²SCAN's split-off energies were typically 5% under the measured ones (in Carrier and Wei, arXiv:cond-mat/0403409), while its gaps are usually too narrow, and its spin splittings have had only one test against measurement (Sakano et al., arXiv:1205.3005)."}, "notes": ["The bands, and so the gap, were made self-consistent with spin–orbit coupling, with no atom moved.", "The crystal has an inversion, which with time reversal keeps every level twofold, so no band's spins are split.", "Coordinates of k are in the reciprocal axes of the conventional cell.", "The remaining notes are on the crystal's structure and ground state.", "Without spin–orbit coupling, a wide gap in r²SCAN+rVV10 of an oxide of Bi is typically within about 10% of the measured edge of absorption.", "With spin–orbit coupling a gap in r²SCAN+rVV10 is usually too narrow, so it needn't be nearer the real one than the gap without."], "caution": "The crystal's structure or ground state is in some doubt; see the notes after the results.", "structure": {"cell": {"a": 15.289, "b": 4.907, "c": 14.026, "beta": 112.85}, "sites": [["Bi", "8f", 0.1932, 0.161, 0.1022], ["N", "8f", 0.0555, 0.3443, 0.597], ["Se", "8f", 0.1342, 0.1175, 0.3289], ["O", "8f", 0.0068, 0.1439, 0.596], ["O", "8f", 0.0391, 0.4245, 0.1223], ["O", "8f", 0.1265, 0.3182, 0.57], ["O", "8f", 0.1704, 0.4452, 0.3436], ["O", "8f", 0.1977, 0.0253, 0.7631], ["O", "8f", 0.2038, 0.0369, 0.9433]], "relaxed_in": "r²SCAN+rVV10", "starting_structure": "a calculated one from the Open Quantum Materials Database"}, "values": {"r²SCAN_gap_without_the_coupling_eV": 3.44, "r²SCAN_gap_with_the_coupling_eV": 3.28, "valence_top_at": "near k = (0.25, 0, −0.46)", "conduction_bottom_at": "near k = (0.05, 0.29, −0.05)", "valence_spin_splitting_meV": 0, "valence_spin_splitting_coefficient_α_eV_Å": 0, "conduction_spin_splitting_meV": 0, "conduction_spin_splitting_coefficient_α_eV_Å": 0}, "ground_state": {"method": "r²SCAN+rVV10", "program": "dft", "energy_above_hull_meV_per_atom": 0, "magnetic_order": "none"}, "notes_on_the_results": {"notes": ["Without the coupling, neither edge is a threefold level that lies clear of the other bands, so no split-off energy is given.", "The remaining notes are on the crystal's structure and ground state.", "The ground state's band edges weren't searched for again with spin–orbit coupling, so its gap with that may be too wide."]}, "run_times": {"this_property": ["r²SCAN single point (36 atoms, 25 k-points): 21 s on 4 vCPUs (AMD EPYC).", "r²SCAN single point (36 atoms, 108 k-points): 26 s on 16 vCPUs (AMD EPYC).", "r²SCAN single point with band energies, 3 runs (36 atoms, 25 k-points): from 12 s (bands at 20 k-points) to 26 s (bands at 77 k-points) on 16 vCPUs (AMD EPYC), summing to 52 s.", "r²SCAN+SOC single point with band energies (36 atoms, 25 k-points, with a search for the band edges over many further k-points): 35 s on 16 vCPUs (AMD EPYC).", "Together these used 32 vCPU-minutes."]}}